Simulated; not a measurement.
{"series": "Permittivity and gap: perovskite SrTiO₃ with n times 2 Ta for Ti and 1 Sr vacancy, in the lowest arrangement found, stress-free", "what_changes": "the share", "about": "These values are gathered from the members' own records, and the series may have further members that aren't given here. A pair of members is compared in the methods that have both. The methods disagree on it if two put it in opposite orders, each by more than any stated margin, and it's otherwise too close to tell if one is within that margin. Signs are counted likewise. A percentage is null where the mean size is within the margin. Agreement between methods doesn't show that they're right.", "quantities": [{"quantity": "1000 over the mean static permittivity", "methods_and_checks": [{"for": ["n = 0"], "about": "DFT in VASP at 0 K, in small ordered cells, from structures that the learned potential PET-MAD proposed. Each functional has its own relaxations. A ferroelectric cell's permittivity is that of one frozen domain. So a dopant or strain that makes it more polar can lower it here, and yet raise it at room temperature, by bringing the Curie point nearer. No such permittivity has a check against measurements. Of the checks against measurements that bear on such cells, r²SCAN+rVV10 passed 2 and missed 2, as the members' records say. Undoped SrTiO₃ is slightly ferroelectric here in r²SCAN+rVV10 and PBEsol, but not in the LDA, so a change that undoes this can raise its permittivity. The real crystal isn't polar even when cold, because of its ions' quantum motion, which is left out here."}, {"for": ["n = 1 in 8 formula units, Sr₇Ti₆Ta₂O₂₄", "n = 1 in 4 formula units, Sr₃Ti₂Ta₂O₁₂"], "about": "DFT in VASP at 0 K, in small ordered cells, from structures that the learned potential PET-MAD proposed. Each functional has its own relaxations. A ferroelectric cell's permittivity is that of one frozen domain. So a dopant or strain that makes it more polar can lower it here, and yet raise it at room temperature, by bringing the Curie point nearer. No such permittivity has a check against measurements. Of the checks against measurements that bear on such cells, r²SCAN+rVV10 passed 2 and missed 3, as the members' records say. It missed the check of changes with doping and alloying. A doped cell is one arrangement in one shape of cell, either of which can decide the sign of a change. Undoped SrTiO₃ is slightly ferroelectric here in r²SCAN+rVV10 and PBEsol, but not in the LDA, so a change that undoes this can raise its permittivity. The real crystal isn't polar even when cold, because of its ions' quantum motion, which is left out here."}], "members": [{"member": "n = 0", "note": "By formal charges, its ions' shifts give a polarisation in µC/cm² of 8.6 in r²SCAN+rVV10, 13.5 in PBEsol and 0 in the LDA. Its own record lists a doubt.", "r²SCAN+rVV10": 1.5, "LDA": 1.5}, {"member": "n = 1 in 8 formula units, Sr₇Ti₆Ta₂O₂₄", "note": "Its own record lists a doubt.", "r²SCAN+rVV10": 4.8, "LDA": 7.4}, {"member": "n = 1 in 4 formula units, Sr₃Ti₂Ta₂O₁₂", "note": "By formal charges, its ions' shifts give a polarisation in µC/cm² of 3.8 in r²SCAN+rVV10, 5.8 in PBEsol and 4 in the LDA. Its own record lists a doubt."}]}, {"quantity": "the permittivity between fields of ±1 MV/cm along the most polarisable axis", "methods_and_checks": [{"for": ["n = 0"], "about": "DFT in VASP at 0 K, in small ordered cells, from structures that the learned potential PET-MAD proposed. Each functional has its own relaxations. Of the checks against measurements that bear on such cells, r²SCAN+rVV10 passed none and missed 1, as the members' records say."}, {"for": ["n = 1 in 8 formula units, Sr₇Ti₆Ta₂O₂₄", "n = 1 in 4 formula units, Sr₃Ti₂Ta₂O₁₂"], "about": "DFT in VASP at 0 K, in small ordered cells, from structures that the learned potential PET-MAD proposed. Each functional has its own relaxations. Of the checks against measurements that bear on such cells, r²SCAN+rVV10 passed none and missed 1, as the members' records say. A doped cell is one arrangement in one shape of cell, either of which can decide the sign of a change."}], "members": [{"member": "n = 0", "note": "The field switches it in r²SCAN+rVV10 and PBEsol. Its own record lists a doubt.", "r²SCAN+rVV10": 239.0, "PBEsol": 267.0, "LDA": 195.0}, {"member": "n = 1 in 8 formula units, Sr₇Ti₆Ta₂O₂₄", "note": "Its own record lists a doubt.", "r²SCAN+rVV10": 158.0, "LDA": 137.0}, {"member": "n = 1 in 4 formula units, Sr₃Ti₂Ta₂O₁₂", "note": "Its own record lists a doubt."}]}, {"quantity": "the gap, in eV", "methods_and_checks": [{"for": ["n = 0"], "about": "DFT in VASP at 0 K, in small ordered cells, from structures that the learned potential PET-MAD proposed. Each functional has its own relaxations, but for the hybrids and any G₀W₀, which are on the r²SCAN+rVV10 structures. Of the checks against measurements that bear on such cells, HSE06 passed 1 and missed none, as the members' records say."}, {"for": ["n = 1 in 8 formula units, Sr₇Ti₆Ta₂O₂₄", "n = 1 in 4 formula units, Sr₃Ti₂Ta₂O₁₂"], "about": "DFT in VASP at 0 K, in small ordered cells, from structures that the learned potential PET-MAD proposed. Each functional has its own relaxations, but for the hybrids and any G₀W₀, which are on the r²SCAN+rVV10 structures. Of the checks against measurements that bear on such cells, HSE06 passed 1 and missed none, as the members' records say. A doped cell is one arrangement in one shape of cell, either of which can decide the sign of a change."}], "members": [{"member": "n = 0", "note": "Its own record lists a doubt.", "r²SCAN+rVV10": 2.38, "PBEsol": 2.12, "LDA": 1.98, "HSE06": 3.49, "dielectric-dependent hybrid": 3.42}, {"member": "n = 1 in 8 formula units, Sr₇Ti₆Ta₂O₂₄", "note": "Its own record lists a doubt.", "r²SCAN+rVV10": 2.37, "PBEsol": 1.98, "LDA": 1.97, "HSE06": 3.49, "dielectric-dependent hybrid": 3.5}, {"member": "n = 1 in 4 formula units, Sr₃Ti₂Ta₂O₁₂", "note": "Its own record lists a doubt.", "r²SCAN+rVV10": 2.49, "PBEsol": 2.13, "LDA": 2.13, "HSE06": 3.57, "dielectric-dependent hybrid": 3.61}], "agreement": {"margin": 0.02, "all methods": {"on_each_member's_sign": {"agree": 3, "disagree": 0}, "on_each_pair's_order": {"agree": 1, "disagree": 1, "too_close_to_tell": 1}}, "PBEsol against r²SCAN+rVV10": {"on_each_member's_sign": {"agree": 3, "disagree": 0}, "on_each_pair's_order": {"agree": 1, "disagree": 0, "too_close_to_tell": 2}, "mean_difference": -0.337, "mean_absolute_difference_as_percent_of_the_mean_size": 14.0, "mean_absolute_difference_in_changes_between_members_as_percent_of_their_mean_size": 108.3}, "LDA against r²SCAN+rVV10": {"on_each_member's_sign": {"agree": 3, "disagree": 0}, "on_each_pair's_order": {"agree": 2, "disagree": 0, "too_close_to_tell": 1}, "mean_difference": -0.387, "mean_absolute_difference_as_percent_of_the_mean_size": 16.0, "mean_absolute_difference_in_changes_between_members_as_percent_of_their_mean_size": 33.3}, "HSE06 against r²SCAN+rVV10": {"on_each_member's_sign": {"agree": 3, "disagree": 0}, "on_each_pair's_order": {"agree": 2, "disagree": 0, "too_close_to_tell": 1}, "mean_difference": 1.1, "mean_absolute_difference_as_percent_of_the_mean_size": 45.7, "mean_absolute_difference_in_changes_between_members_as_percent_of_their_mean_size": 33.3}, "dielectric-dependent hybrid against r²SCAN+rVV10": {"on_each_member's_sign": {"agree": 3, "disagree": 0}, "on_each_pair's_order": {"agree": 2, "disagree": 0, "too_close_to_tell": 1}, "mean_difference": 1.1, "mean_absolute_difference_as_percent_of_the_mean_size": 45.4, "mean_absolute_difference_in_changes_between_members_as_percent_of_their_mean_size": 75.0}}}]}